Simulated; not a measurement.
{"formula": "LaRuSn3", "space_group": "I4mm", "property": "Bader charges", "method": {"name": "r²SCAN, with Bader's analysis of the density", "program": "our DFT code", "known_error": "In our tests on over 100 crystals, our DFT code's and VASP's mean charges of an element differed by 0.01 e in the median, and by about 0.3 e at most, in perchlorates, where our DFT code's match a calculation with all the electrons."}, "notes": ["Sites are numbered by element in the order of the structure's list, and are given only where an element's atoms differ by 0.05 e or more.", "A Bader charge is not an oxidation state: in a salt it's usually smaller, and in an alloy it also counts how the atoms share the space.", "Our own script averages the atoms' charges, and gives any maximum of the density on a bond between two like atoms of a non-metal or metalloid to those atoms.", "Electrons between the atoms, as in an electride, count as an atom's unless the density has a maximum there.", "The values leave out spin–orbit coupling."], "caution": "The crystal's structure or ground state is in some doubt; see the notes after the results.", "values": {"mean_charges_e": {"La": 1.52, "Ru": -1.0, "Sn": -0.17}, "charges_of_unlike_sites_e": {"Sn1": -0.46, "Sn2": -0.03}, "mean_basin_volumes_Å3": {"La": 24.7, "Ru": 23.1, "Sn": 26.0}}, "structure": {"cell": {"a": 4.769, "c": 11.064}, "sites": [["La", "2a", 0, 0, 0], ["Ru", "2a", 0, 0, 0.3325], ["Sn", "2a", 0, 0, 0.5596], ["Sn", "4b", 0, 0.5, 0.2405]], "relaxed_in": "r²SCAN", "starting_structure": "a calculated one from the Alexandria database"}, "ground_state": {"method": "r²SCAN", "program": "our DFT code", "energy_above_hull_meV_per_atom": 42, "magnetic_order": "none"}, "notes_on_the_results": {"notes": ["The remaining notes are on the crystal's structure and ground state.", "The crystal lies 42 meV per atom above another structure of this formula, a measured one (COD 1523524) in space group Pm-3n."]}, "run_times": {"this_property": ["Our DFT code, r²SCAN single point with Bader charges (5 atoms, 864 k-points): 16 s on 4 vCPUs (AMD EPYC)."]}}